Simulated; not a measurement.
{"formula": "Ba3SrCo4O12", "space_group": "Pm", "property": "effective masses", "method": {"name": "r²SCAN+U without spin–orbit coupling or phonons, as the bare bands' conductivity masses, averaged over each edge's carriers at 300 K", "program": "The DFT code and BoltzTraP2 26.3.1"}, "notes": ["A carrier's mass is the harmonic mean over directions.", "The distance to the next band is the least at one k-point, among the states within 0.1 eV of the edge.", "The moments are held in their order, which a real crystal may have lost at 300 K. Another order, even of nearly the same energy, can halve or double a heavy mass.", "Values are capped at 50 mₑ. A heavier mass is only rough, and the interpolation's noise can make it far too light.", "The calculated cell is nearly 4 copies of a smaller one. That folds the bands, so the next band can be the same one, brought from another wavevector.", "These masses can depend strongly on the U, and with the same U two codes differed by a quarter in one of our tests. Real carriers in such a crystal may hop as small polarons, which are left out.", "The remaining notes are on the crystal's structure and ground state.", "In our tests on oxides, the gap in r²SCAN with a U missed measured ones by 0.5 eV on average, and was about as often too wide as too narrow.", "r²SCAN+U can choose the wrong magnetic order, or give one to a crystal that really has none."], "caution": "Some of these results are doubtful; see the notes after them.", "structure": {"cell": {"a": 4.779, "b": 5.621, "c": 9.696, "beta": 91.48}, "sites": [["Ba", "1a", 0, 0, 0], ["Ba", "1a", 0.497, 0, 0.6678], ["Ba", "1b", 0.5079, 0.5, 0.1692], ["Sr", "1b", 0.9925, 0.5, 0.5022], ["Co", "1a", 0.3073, 0, 0.337], ["Co", "1a", 0.8069, 0, 0.3377], ["Co", "1b", 0.2048, 0.5, 0.8302], ["Co", "1b", 0.7043, 0.5, 0.8294], ["O", "1a", 0.0651, 0, 0.4866], ["O", "1a", 0.5493, 0, 0.1862], ["O", "1b", 0.4415, 0.5, 0.6792], ["O", "1b", 0.9601, 0.5, 0.9801], ["O", "2c", 0.0536, 0.2238, 0.265], ["O", "2c", 0.4584, 0.2794, 0.9057], ["O", "2c", 0.5647, 0.2225, 0.4114], ["O", "2c", 0.9507, 0.2811, 0.7533]], "relaxed_in": "r²SCAN+U (U = 2.3 eV on Co)", "starting_structure": "a calculated one from the Alexandria database"}, "values": {"electron_mass_mₑ": 38, "electron_masses_by_direction_mₑ": {"along a": 13, "along c": "over 50", "along b": "over 50"}, "electron_density_of_states_mass_mₑ": 19, "effective_density_of_conduction_states_at_300_K_per_cm3": 2.1e+21, "distance_to_the_next_conduction_band_of_its_spin_eV": 0.01, "hole_mass_mₑ": 3.7, "hole_masses_by_direction_mₑ": {"along b": 1.8, "along a": 3.9, "along c": "over 50"}, "hole_density_of_states_mass_mₑ": 5.0, "effective_density_of_valence_states_at_300_K_per_cm3": 2.8e+20, "distance_to_the_next_valence_band_of_its_spin_eV": 0.04}, "ground_state": {"method": "r²SCAN+U", "program": "dft", "energy_above_hull_meV_per_atom": 9, "magnetic_order": "antiferromagnetic", "kind_of_order_is_decided_in_this_method": false}, "notes_on_the_results": {"notes": ["Electrons: 12.7 mₑ along a, 1500 along c and 1900 along b, with a harmonic mean of 37.5. Their density-of-states mass, with all bands and valleys, is 18.9 mₑ. At the edge's own wavevector, the next band of its spin lies 0.02 eV higher. Among the states within 0.1 eV of the edge, that vertical distance falls to about 0.01 eV.", "Holes: 1.82 mₑ along b, 3.90 along a and 350 along c, with a harmonic mean of 3.71. Their density-of-states mass, with all bands and valleys, is 5.02 mₑ. At the edge's own wavevector, the next band of its spin lies 0.07 eV lower. Among the states within 0.1 eV of the edge, that vertical distance falls to about 0.04 eV.", "The gap of these bands, 1.48 eV, is well under HSE06's, 2.82, but HSE06 can overstate the gaps of such compounds, so either may be the nearer.", "The remaining notes are on the crystal's structure and ground state.", "The magnetic order is undecided, since the lowest states are too close to rank with confidence.", "The gap depends on the order: in r²SCAN+U and on the same k-points, another state, with a net moment of 4.0 μB per formula unit, has a gap that is 0.10 eV narrower."], "on_the_method": {"known_error": "We have no test on magnets or on bands as narrow as its electrons' and holes', whose masses depend strongly on the functional and the U, and whose real carriers often hop as small polarons."}}, "run_times": {"this_property": ["r²SCAN+U single point with band energies, 9 runs (40 atoms, 72 k-points, spin-polarised): from 68 s (bands at 1 k-point) to 6.5 min (bands at 263 k-points) on 16 vCPUs (AMD EPYC), summing to 37 min.", "BoltzTraP2, band interpolation and Boltzmann transport (40 atoms, 26 bands, 578 irreducible k-points): 7 s on 4 vCPUs (AMD EPYC).", "Together these used 9.9 vCPU-hours."]}}